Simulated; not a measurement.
{"material": "amorphous Zn₀.₉Mg₀.₁O₁ on GaN", "family": "amorphous insulators on GaN and silicon carbide", "design": {"channel": "GaN", "host": "Zn", "guest": "Mg", "share": 0.1, "nitrogen": 0}, "what": "one cell of amorphous Zn₀.₉Mg₀.₁O₁", "formula": "Mg7Zn63O70", "method": "Quenched from the melt with the learned potential PET-MAD, which also gave the vibrations, and relaxed with its cell in r²SCAN (our DFT code). The gap with vibrations is from one snapshot, so its difference from the gap at rest is noisy. A gap is at Γ. It passes over one filled level for every 20 anions, and up to as many empty ones that are spread over fewer than ten atoms. The optical permittivity is from r²SCAN in VASP.", "check_against_measurements": {"summary": "Barriers for holes were compared with 18 photoemission values from three groups, mostly of simple oxides on GaN. A change of insulator within one group's values was 0.63 eV off, against 1.03 eV for predicting no change, but among the metal oxides alone it was hardly better than predicting no change. Barriers for electrons failed the same check (1.6 eV off, no better than no change), and oxynitrides, the interface's own dipole and the other properties are unchecked.", "properties": {"barrier for holes": {"bar": "missed, with an error in a change of 0.63 eV, where 0.5 was allowed and predicting no change gives 1.03", "least_change_taken_as_resolved": "0.65 eV"}}, "failed": {"barrier for electrons": "an error in a change of 1.63 eV, against a bar of 0.50 and 1.60 for predicting no change"}}, "known_limit": "Against 12 measured cases on GaN and SiC, ten of this method's conduction edges were within about 0.8 eV, as often high as low. MgO's was about 3 eV too low, and that of an oxide of Al and Ti 1.5 eV too high. So a change in the barrier for electrons between insulators was no better than predicting none.", "caveats": ["By our own rule, a cell is partly crystallised if its cations' strongest Bragg peak is over half a perfect crystal's. Glassy ones have 0.15 to 0.4 of it, and some lie between.", "The hybrid's gaps of these glasses can miss those of real films by about 2 eV either way. Silica's is 9.9 eV against a measured 8.9 (Afanas'ev and Stesmans, 2000), and MgO's barriers on GaN are 2.3 eV for holes and 0.1 for electrons, against a measured 1.2 and 2.8 (Supardan and colleagues, 2019)."], "quench_ps": 15.0, "partly_crystallised": false, "density_g_cm3": 5.254, "optical_permittivity_zz": 4.184, "gap_ev": {"r2scan": 1.336, "hse06": 2.502, "dielectric_dependent_pbe0": 3.118, "dielectric_dependent_pbe0_with_vibrations": 2.94}, "cations": {"Mg": {"anions_around": 4.286, "median_bond_angstrom": 1.98}, "Zn": {"anions_around": 3.937, "median_bond_angstrom": 1.976}}, "largest_force_left_ev_angstrom": 0.435, "structure_from_learned_potential": {"lattice_angstrom": [[12.141, 0.0, 0.0], [0.0, 12.141, 0.0], [0.0, 0.0, 12.141]], "sites_fractional": [["O", 0.4903, 0.7133, 0.1525], ["O", 0.8507, 0.4573, 0.0237], ["Zn", 0.977, 0.3112, 0.8342], ["Zn", 0.4587, 0.5727, 0.6889], ["O", 0.6188, 0.2931, 0.9853], ["Zn", 0.9693, 0.5157, 0.9302], ["O", 0.9658, 0.8249, 0.2356], ["O", 0.0851, 0.6075, 0.6471], ["O", 0.6371, 0.447, 0.4437], ["O", 0.3638, 0.0778, 0.3702], ["Zn", 0.7817, 0.1399, 0.4658], ["O", 0.0649, 0.0606, 0.5582], ["O", 0.5478, 0.088, 0.1609], ["Zn", 0.7145, 0.9254, 0.1385], ["Zn", 0.6826, 0.1186, 0.2454], ["Zn", 0.6659, 0.5122, 0.5912], ["Zn", 0.3257, 0.1948, 0.4706], ["O", 0.5906, 0.4853, 0.1097], ["Zn", 0.5648, 0.7603, 0.2848], ["O", 0.2293, 0.5989, 0.9003], ["Zn", 0.5722, 0.3113, 0.3736], ["Zn", 0.9132, 0.1017, 0.0627], ["O", 0.8155, 0.0399, 0.181], ["Zn", 0.727, 0.5711, 0.3872], ["O", 0.4618, 0.2991, 0.2348], ["Zn", 0.5037, 0.0124, 0.4038], ["Zn", 0.9827, 0.8138, 0.0759], ["O", 0.5529, 0.2894, 0.7501], ["Zn", 0.2371, 0.8327, 0.1241], ["O", 0.2851, 0.3244, 0.9091], ["Zn", 0.0453, 0.136, 0.4094], ["Zn", 0.8797, 0.3371, 0.5218], ["O", 0.223, 0.7273, 0.2358], ["O", 0.8067, 0.0042, 0.6819], ["Zn", 0.7314, 0.5437, 0.0812], ["O", 0.9875, 0.4012, 0.2586], ["Mg", 0.8495, 0.5522, 0.7013], ["O", 0.6533, 0.0661, 0.395], ["O", 0.8735, 0.7036, 0.7635], ["Zn", 0.2186, 0.5808, 0.7347], ["O", 0.0668, 0.3658, 0.97], ["Zn", 0.9235, 0.9793, 0.5741], ["Zn", 0.1333, 0.1974, 0.6036], ["O", 0.089, 0.2776, 0.7288], ["Zn", 0.3313, 0.3497, 0.171], ["O", 0.3978, 0.5291, 0.3076], ["Zn", 0.409, 0.145, 0.232], ["O", 0.4806, 0.5298, 0.8424], ["O", 0.4374, 0.477, 0.5643], ["Zn", 0.9793, 0.3708, 0.1007], ["Zn", 0.0886, 0.3697, 0.3857], ["Zn", 0.222, 0.4545, 0.9761], ["Zn", 0.3178, 0.8432, 0.3425], ["Zn", 0.6126, 0.6893, 0.8153], ["Zn", 0.9328, 0.9791, 0.2806], ["O", 0.2995, 0.1907, 0.651], ["Zn", 0.7796, 0.3145, 0.9823], ["O", 0.6897, 0.2794, 0.2654], ["Zn", 0.6525, 0.9779, 0.6667], ["Zn", 0.8881, 0.7231, 0.5017], ["Mg", 0.7277, 0.9203, 0.4157], ["O", 0.4599, 0.0773, 0.928], ["Mg", 0.1712, 0.2266, 0.9764], ["O", 0.6926, 0.6477, 0.9561], ["O", 0.2808, 0.1906, 0.1223], ["Zn", 0.4829, 0.5613, 0.1846], ["O", 0.5929, 0.8968, 0.0449], ["O", 0.7076, 0.8391, 0.2773], ["O", 0.513, 0.0092, 0.7287], ["Zn", 0.9359, 0.5424, 0.2905], ["Zn", 0.2879, 0.4641, 0.5148], ["Zn", 0.591, 0.3329, 0.1434], ["Mg", 0.6102, 0.7536, 0.5406], ["O", 0.8302, 0.2511, 0.8392], ["O", 0.1952, 0.8268, 0.4296], ["Zn", 0.4762, 0.9316, 0.15], ["Zn", 0.2512, 0.5694, 0.2603], ["O", 0.8663, 0.0022, 0.4267], ["Zn", 0.7951, 0.8238, 0.6948], ["O", 0.9102, 0.2283, 0.3973], ["Zn", 0.0818, 0.9921, 0.9358], ["Zn", 0.8379, 0.7023, 0.9237], ["Zn", 0.8217, 0.0934, 0.8185], ["Zn", 0.1648, 0.0977, 0.1817], ["O", 0.9174, 0.0063, 0.9235], ["O", 0.7591, 0.8152, 0.5372], ["O", 0.7673, 0.2509, 0.5783], ["O", 0.4613, 0.8827, 0.3085], ["Zn", 0.1388, 0.9223, 0.5343], ["Zn", 0.7264, 0.3047, 0.7223], ["Mg", 0.8233, 0.7507, 0.2148], ["Zn", 0.258, 0.8089, 0.7201], ["O", 0.9595, 0.4666, 0.7816], ["O", 0.7181, 0.4603, 0.7283], ["O", 0.277, 0.944, 0.6413], ["Zn", 0.5732, 0.7361, 0.0234], ["Zn", 0.2619, 0.0677, 0.7433], ["Zn", 0.0759, 0.5796, 0.4935], ["O", 0.5959, 0.6518, 0.6598], ["Mg", 0.5487, 0.9324, 0.8828], ["O", 0.1216, 0.8554, 0.0202], ["Zn", 0.4271, 0.9439, 0.611], ["O", 0.812, 0.5811, 0.5345], ["O", 0.0719, 0.1165, 0.0513], ["Zn", 0.2593, 0.3128, 0.7581], ["Zn", 0.4981, 0.153, 0.7967], ["O", 0.2112, 0.0791, 0.8868], ["O", 0.5924, 0.6668, 0.4089], ["O", 0.1705, 0.2459, 0.4487], ["O", 0.1248, 0.8204, 0.7968], ["O", 0.684, 0.847, 0.8085], ["Zn", 0.4986, 0.5343, 0.4235], ["O", 0.5555, 0.9085, 0.5338], ["Zn", 0.0214, 0.7445, 0.7043], ["O", 0.0047, 0.4224, 0.5191], ["O", 0.6868, 0.0541, 0.905], ["Zn", 0.5517, 0.4001, 0.883], ["Zn", 0.8519, 0.281, 0.2604], ["O", 0.8688, 0.2499, 0.1034], ["O", 0.9867, 0.6643, 0.9824], ["O", 0.9886, 0.6566, 0.386], ["Zn", 0.4914, 0.3276, 0.6118], ["Zn", 0.3816, 0.6535, 0.8832], ["Zn", 0.5917, 0.1294, 0.0094], ["O", 0.2332, 0.4388, 0.6628], ["O", 0.7947, 0.5951, 0.2401], ["O", 0.3403, 0.6813, 0.7101], ["O", 0.3219, 0.9606, 0.1207], ["O", 0.9929, 0.8322, 0.5725], ["O", 0.4722, 0.2553, 0.4799], ["O", 0.1881, 0.5036, 0.4021], ["O", 0.8231, 0.8167, 0.0539], ["Zn", 0.3257, 0.0682, 0.0044], ["O", 0.482, 0.7715, 0.8894], ["Zn", 0.126, 0.7217, 0.9225], ["Zn", 0.0888, 0.7726, 0.324], ["Mg", 0.0685, 0.4331, 0.6678], ["O", 0.0799, 0.0387, 0.2928], ["Zn", 0.7752, 0.9179, 0.9293], ["O", 0.2423, 0.4666, 0.1341]]}, "structure_after_r2scan": {"lattice_angstrom": [[11.384, 0.102, -0.408], [0.102, 12.844, -0.019], [-0.408, -0.019, 11.708]], "sites_fractional": [["O", 0.457, 0.7194, 0.1197], ["O", 0.8349, 0.455, 0.0402], ["Zn", 0.9894, 0.3098, 0.8324], ["Zn", 0.4653, 0.6036, 0.7129], ["O", 0.6255, 0.2923, 0.0022], ["Zn", 0.9512, 0.5065, 0.9443], ["O", 0.9689, 0.8465, 0.2536], ["O", 0.0378, 0.5944, 0.6402], ["O", 0.6581, 0.4579, 0.4288], ["O", 0.36, 0.1009, 0.3736], ["Zn", 0.8458, 0.1369, 0.5022], ["O", 0.094, 0.0513, 0.5999], ["O", 0.5392, 0.0994, 0.1548], ["Zn", 0.7408, 0.9076, 0.1306], ["Zn", 0.6763, 0.1214, 0.264], ["Zn", 0.657, 0.5462, 0.5818], ["Zn", 0.3423, 0.1993, 0.4968], ["O", 0.5541, 0.4817, 0.094], ["Zn", 0.5609, 0.7649, 0.2591], ["O", 0.2378, 0.5571, 0.9439], ["Zn", 0.5864, 0.3203, 0.386], ["Zn", 0.8828, 0.0895, 0.08], ["O", 0.8058, 0.0325, 0.2111], ["Zn", 0.7241, 0.587, 0.3645], ["O", 0.4625, 0.3033, 0.2513], ["Zn", 0.4734, 0.9907, 0.3998], ["Zn", 0.0165, 0.8806, 0.1067], ["O", 0.5591, 0.2897, 0.7513], ["Zn", 0.2963, 0.8009, 0.1186], ["O", 0.3405, 0.3233, 0.9046], ["Zn", 0.1133, 0.1541, 0.3617], ["Zn", 0.8078, 0.385, 0.5135], ["O", 0.2365, 0.7182, 0.2426], ["O", 0.7978, 0.0663, 0.6613], ["Zn", 0.6946, 0.5493, 0.0552], ["O", 0.9755, 0.4, 0.2619], ["Mg", 0.8792, 0.5575, 0.6978], ["O", 0.6297, 0.0572, 0.4077], ["O", 0.864, 0.6877, 0.7944], ["Zn", 0.1966, 0.5826, 0.7583], ["O", 0.0888, 0.3107, 0.9756], ["Zn", 0.9427, 0.9816, 0.6394], ["Zn", 0.0852, 0.2019, 0.5704], ["O", 0.0862, 0.2794, 0.7078], ["Zn", 0.3298, 0.3826, 0.2209], ["O", 0.3812, 0.5196, 0.2822], ["Zn", 0.3987, 0.1626, 0.2303], ["O", 0.5019, 0.508, 0.8377], ["O", 0.4582, 0.5006, 0.564], ["Zn", 0.0409, 0.3475, 0.1256], ["Zn", 0.0835, 0.3858, 0.4006], ["Zn", 0.2306, 0.4081, 0.9842], ["Zn", 0.3293, 0.8203, 0.3758], ["Zn", 0.6898, 0.7192, 0.7912], ["Zn", 0.9546, 0.987, 0.3181], ["O", 0.321, 0.1811, 0.6687], ["Zn", 0.7966, 0.3107, 0.0009], ["O", 0.6998, 0.2728, 0.2737], ["Zn", 0.6106, 0.1487, 0.5445], ["Zn", 0.8479, 0.7648, 0.5489], ["Mg", 0.7344, 0.9336, 0.3993], ["O", 0.4851, 0.0813, 0.8997], ["Mg", 0.1294, 0.163, 0.0009], ["O", 0.689, 0.6723, 0.9556], ["O", 0.2682, 0.1557, 0.1115], ["Zn", 0.4573, 0.5791, 0.1613], ["O", 0.591, 0.8953, 0.0405], ["O", 0.7158, 0.8286, 0.2734], ["O", 0.5424, 0.047, 0.6533], ["Zn", 0.9218, 0.5349, 0.1946], ["Zn", 0.2779, 0.5371, 0.5526], ["Zn", 0.5901, 0.3444, 0.1529], ["Mg", 0.5722, 0.7615, 0.523], ["O", 0.8339, 0.256, 0.8443], ["O", 0.1891, 0.816, 0.4466], ["Zn", 0.4829, 0.9555, 0.1445], ["Zn", 0.2136, 0.5703, 0.273], ["O", 0.8808, 0.9947, 0.4581], ["Zn", 0.6859, 0.9525, 0.6537], ["O", 0.9558, 0.2056, 0.4064], ["Zn", 0.1035, 0.9505, 0.9168], ["Zn", 0.8585, 0.7022, 0.9691], ["Zn", 0.8341, 0.1068, 0.8181], ["Zn", 0.2015, 0.0227, 0.1698], ["O", 0.9599, 0.9799, 0.8166], ["O", 0.7084, 0.8506, 0.535], ["O", 0.7447, 0.25, 0.5541], ["O", 0.4482, 0.88, 0.2822], ["Zn", 0.1435, 0.9036, 0.5601], ["Zn", 0.7261, 0.3103, 0.7196], ["Mg", 0.8531, 0.7358, 0.2523], ["Zn", 0.2986, 0.7798, 0.7616], ["O", 0.9796, 0.4607, 0.8009], ["O", 0.7579, 0.4498, 0.6661], ["O", 0.2742, 0.9185, 0.6938], ["Zn", 0.5475, 0.7564, 0.9867], ["Zn", 0.2171, 0.0683, 0.7249], ["Zn", 0.0011, 0.5793, 0.4745], ["O", 0.6021, 0.671, 0.656], ["Mg", 0.6045, 0.9694, 0.8987], ["O", 0.1394, 0.8265, 0.0194], ["Zn", 0.4153, 0.9509, 0.6306], ["O", 0.8118, 0.6233, 0.5159], ["O", 0.0417, 0.0314, 0.0573], ["Zn", 0.2613, 0.309, 0.7542], ["Zn", 0.4746, 0.1577, 0.7553], ["O", 0.1983, 0.0733, 0.8842], ["O", 0.5684, 0.6671, 0.3886], ["O", 0.1845, 0.2622, 0.4512], ["O", 0.1522, 0.723, 0.8185], ["O", 0.6861, 0.8757, 0.7996], ["Zn", 0.4888, 0.5348, 0.4093], ["O", 0.4499, 0.8685, 0.5043], ["Zn", 0.013, 0.7329, 0.7234], ["O", 0.9667, 0.4242, 0.5118], ["O", 0.747, 0.0604, 0.9524], ["Zn", 0.5044, 0.3685, 0.8957], ["Zn", 0.8709, 0.2772, 0.2746], ["O", 0.9052, 0.2361, 0.1136], ["O", 0.989, 0.621, 0.0454], ["O", 0.9803, 0.6407, 0.3236], ["Zn", 0.4905, 0.3694, 0.6278], ["Zn", 0.3958, 0.5897, 0.9179], ["Zn", 0.6039, 0.1467, 0.0115], ["O", 0.2343, 0.4471, 0.6825], ["O", 0.7666, 0.6068, 0.2105], ["O", 0.3116, 0.6542, 0.6582], ["O", 0.3196, 0.9498, 0.0855], ["O", 0.9857, 0.8357, 0.6066], ["O", 0.4965, 0.2654, 0.5059], ["O", 0.1733, 0.5167, 0.4206], ["O", 0.8596, 0.8446, 0.0301], ["Zn", 0.3456, 0.0737, 0.9831], ["O", 0.4313, 0.7302, 0.8632], ["Zn", 0.1305, 0.6781, 0.977], ["Zn", 0.0933, 0.7562, 0.3264], ["Mg", 0.0642, 0.4305, 0.6576], ["O", 0.1136, 0.0263, 0.2978], ["Zn", 0.8371, 0.9075, 0.882], ["O", 0.1906, 0.435, 0.1536]]}, "run_times": ["r²SCAN and HSE06 on the channel's crystal in our DFT code (4 atoms): 11 s on 16 vCPUs (Intel Xeon).", "melt, quench and vibrations of the glass with PET-MAD, 6 runs (140 atoms): 2,231 to 3,985 s each on 4 vCPUs (AMD EPYC).", "r²SCAN relaxation of the glass in our DFT code, 6 runs (140 atoms): 378 to 1,699 s each on 16 vCPUs (Intel Xeon).", "levels of the glass in our DFT code, once with HSE06 and twice with dielectric-dependent PBE0, 6 runs (140 atoms): 658 to 1,449 s each on 16 vCPUs (Intel Xeon).", "melt and quench of the insulator on the channel with PET-MAD, 10 runs (323 atoms): 1,175 to 2,957 s each on 16 vCPUs (AMD EPYC, Intel Xeon).", "r²SCAN relaxation of the stack in our DFT code, 10 runs (413 atoms): 501 to 1,701 s each on 16 vCPUs (Intel Xeon)."]}